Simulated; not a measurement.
{"formula": "In3AsSe3", "space_group": "Pmn2_1", "property": "band gap", "method": {"name": "HSE06, without phonons or spin–orbit coupling, but for the values that name the coupling", "program": "dft", "known_error": "In our tests on 150 semiconductors to which it gave 1 to 4 eV, HSE06 missed the measured gap by 0.3 eV on average, and was up to about 1 eV too narrow in ionic ones."}, "structure": {"cell": {"a": 4.159, "b": 16.59, "c": 5.913}, "sites": [["In", "2a", 0, 0.0657, 0], ["In", "2a", 0, 0.3004, 0.0016], ["In", "2a", 0, 0.566, 0.0095], ["As", "2a", 0, 0.433, 0.2455], ["Se", "2a", 0, 0.1826, 0.2727], ["Se", "2a", 0, 0.7041, 0.2231], ["Se", "2a", 0, 0.9282, 0.2207]], "relaxed_in": "r²SCAN+rVV10", "starting_structure": "a calculated one from the Alexandria database"}, "values": {"band_gap_eV": 1.01, "gap_type": "direct", "valence_top_at": "Γ", "conduction_bottom_at": "Γ", "least_direct_gap_eV": 1.01, "band_gap_with_spin_orbit_eV": 1.01}, "ground_state": {"method": "r²SCAN+rVV10", "program": "dft", "energy_above_hull_meV_per_atom": 18, "band_gap_eV": 0.52, "magnetic_order": "none"}, "notes_on_the_results": {"notes": ["Spin–orbit coupling doesn't change the gap in r²SCAN on this structure, and so is taken not to change HSE06's."]}, "run_times": {"this_property": ["HSE06 single point with band energies (14 atoms, 50 k-points, bands at 3 k-points): 56 s on 32 vCPUs (AMD EPYC).", "r²SCAN single point, 2 runs (14 atoms): 18 s (24 k-points) and 41 s (100 k-points) on 4 vCPUs (AMD EPYC).", "r²SCAN single point with band energies (14 atoms, 72 k-points, bands at 82 k-points): 26 s on 16 vCPUs (AMD EPYC).", "r²SCAN single point with band energies (14 atoms, 72 k-points, bands at 4 k-points): 35 s on 4 vCPUs (AMD EPYC).", "r²SCAN+SOC single point with band energies (14 atoms, 40 k-points, with a search for the band edges over many further k-points): 2.3 min on 16 vCPUs (AMD EPYC).", "Together these used 80 vCPU-minutes.", "Of these, the runs added for a study of the band edges with spin–orbit coupling (methods run: r²SCAN, r²SCAN+SOC) used 50 vCPU-minutes.", "A calculation may also rest on runs that weren't added for it."]}}